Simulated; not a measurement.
{"formula": "HfB2", "space_group": "P6/mmm", "property": "the elastic constants, and the bulk, shear and Young's moduli", "method": {"name": "small strains, starting from the crystal as relaxed in SCAN", "program": "VASP 6.6.1", "run_in": "SCAN", "as_run": ["VASP strained the relaxed crystal, in SCAN."], "in_general": "The cell is strained slightly along each independent direction, its atoms are relaxed, and the elastic constants are read from the stresses, in the ground state's own method and magnetic order. The moduli are Hill's means for a dense polycrystal at 0 K. They say how a perfect crystal gives at first, and nothing of when it yields or breaks. Our DFT code, VASP or ABINIT gives the forces and stresses, and our own scripts fit the constants to them. Outside our DFT code they also relax the atoms, and they correct VASP's stress for its cutoff."}, "notes": ["VASP strained the relaxed crystal, in SCAN."], "values": {"bulk_modulus_in_GPa": 265, "shear_modulus_in_GPa": 251, "Young's_modulus_in_GPa": 572}, "structure": {"cell": {"a": 3.12, "c": 3.481}, "sites": [["Hf", "1a", 0, 0, 0], ["B", "2d", "1/3", "2/3", 0.5]], "relaxed_in": "SCAN", "starting_structure": "a measured one from the Crystallography Open Database"}, "notes_on_the_results": {"notes": ["Elastic constants in GPa (atoms relaxed under strains of about 2%, x along a and y in the plane of a and b): C₁₁ = 626, C₁₂ = 71.5, C₁₃ = 134, C₃₃ = 463, C₄₄ = 269.", "A polycrystal, by Hill's mean: bulk modulus 265 GPa, shear modulus 251 GPa, Young's modulus 572 GPa, Poisson's ratio 0.14."]}, "run_times": {"this_calculation": ["The learned potential PET-OMat, finite-difference Hessian to precondition DFT's relaxation, 4 runs (3 atoms): 1 to 9 s each on 4 vCPUs (AMD EPYC), summing to 19 s.", "VASP, SCAN relaxation in a fixed cell for the elastic constants, 4 runs (3 atoms, 12,096 k-points): from 37 s (1 step) to 8.7 min (2 steps) on 16 vCPUs (AMD EPYC), summing to 18 min.", "Together these used 4.9 vCPU-hours."]}}